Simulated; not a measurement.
{"formula": "CsI", "space_group": "Pm-3m", "property": "the elastic constants, and the bulk, shear and Young's moduli", "method": {"name": "small strains, starting from the crystal as relaxed in r²SCAN+D3", "program": "our DFT code", "run_in": "r²SCAN+D3", "as_run": ["Our DFT code strained the relaxed crystal, in r²SCAN+D3."], "in_general": "The cell is strained slightly along each independent direction, its atoms are relaxed, and the elastic constants are read from the stresses, in the ground state's own method and magnetic order. The moduli are Hill's means for a dense polycrystal at 0 K. They say how a perfect crystal gives at first, and nothing of when it yields or breaks. Our DFT code, VASP or ABINIT gives the forces and stresses, and our own scripts fit the constants to them. Outside our DFT code they also relax the atoms, and they correct VASP's stress for its cutoff."}, "notes": ["Our DFT code strained the relaxed crystal, in r²SCAN+D3."], "structure": {"cell": {"a": 4.564}, "sites": [["Cs", "1a", 0, 0, 0], ["I", "1b", 0.5, 0.5, 0.5]], "relaxed_in": "r²SCAN+D3", "starting_structure": "a measured one from the Crystallography Open Database"}, "values": {"bulk_modulus_in_GPa": 13, "shear_modulus_in_GPa": 8, "Young's_modulus_in_GPa": 21}, "notes_on_the_results": {"notes": ["Elastic constants in GPa (atoms relaxed under strains of about 1%): C₁₁ = 25.6, C₁₂ = 7.2, C₄₄ = 7.9.", "A polycrystal, by Hill's mean: bulk modulus 13.4 GPa, shear modulus 8.4 GPa, Young's modulus 20.9 GPa, Poisson's ratio 0.24."]}, "run_times": {"this_calculation": ["Our DFT code, r²SCAN+D3 relaxation in a fixed cell for the elastic constants, 2 runs (2 atoms, 256 k-points, 1 step): 4 s each on 4 vCPUs (Intel Xeon)."]}}